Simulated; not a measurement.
{"formula": "MoCr2Rh5", "space_group": "I4/mmm", "property": "magnetic ground state among collinear orders", "method": {"name": "r²SCAN", "program": "dft", "known_error": "On metals of V to Ni other than oxides and halides in our tests, it told rightly whether a magnet has a net moment or is an antiferromagnet in 82 of 96, made strong magnets' net moments 14% too large on average, and gave moments to 13 of 22 that have no magnetic order. Its competing phases and elements may have used any of our builds. Put on one zero, their energies agreed within 0.13 meV per atom in nine of ten, but about one magnetic run in fifty ended in another state."}, "notes": ["The moments are spins alone, and a site's is that within a sphere whose radius is about 0.4 of its atom's shortest bond.", "r²SCAN puts the magnetic metals Cr, Fe and Co too low in energy beside many of their compounds, so one that has been made can seem unstable, most of all where that element is among its competing phases.", "Plain r²SCAN's moments in the antiferromagnetic metals that we tested were about right where the measured ones are large, but 1 to 2 μB too high where those are about 2 μB or less. Plain r²SCAN also gives moments, small or large, to many metals that have no magnetic order."], "caution": "Some of these results are doubtful; see the notes after them.", "values": {"magnetic_order": "antiferromagnetic", "kind_of_order_is_decided_in_this_method": true, "net_moment_μB_per_formula_unit": 0.0, "site_moments_μB": {"Cr": [2.71, -2.71]}, "list_of_orders": [{"order": "the ground state's order (spins opposed in all of the Cr–Cr pairs at 3.78 Å and all at 3.82 Å)", "energy_meV_per_magnetic_atom": -4.4}, {"order": "Cr opposed to Mo (spins opposed in all of the Cr–Mo pairs at 2.70 Å, none of the Cr–Cr pairs at 3.78 Å and none at 3.82 Å) (0.9 μB on Mo)", "energy_meV_per_magnetic_atom": 0}, {"order": "spins opposed in all of the Cr–Mo pairs at 2.70 Å, all of the Cr–Cr pairs at 3.78 Å and none at 3.82 Å (0.6 μB on Mo)", "energy_meV_per_magnetic_atom": 118}]}, "structure": {"cell": {"a": 5.42, "c": 7.509}, "sites": [["Mo", "2a", 0, 0, 0], ["Cr", "4c", 0, 0.5, 0], ["Rh", "2b", 0, 0, 0.5], ["Rh", "8f", 0.25, 0.25, 0.25]], "relaxed_in": "r²SCAN", "starting_structure": "a calculated one from the Alexandria database"}, "ground_state": {"method": "r²SCAN", "program": "dft", "energy_above_hull_meV_per_atom": 100}, "notes_on_the_results": {"notes": ["By their coarse meshes of k-points, the list's energies can be several meV off.", "Spins are opposed in all of the Cr–Cr pairs at 3.75 Å and in all at 3.83 Å. The spins form alternating (101) layers, 2.2 Å apart.", "This is the lowest state found from ten collinear starts. The list's distances and energies, per Cr, are from rougher runs with fewer k-points, on the structure relaxed from parallel spins. With the two compared states relaxed and with the full k-points, this state lies 10.7 meV per Cr below the state whose large Cr spins are parallel. The list leaves out further states, from +140 up."]}}